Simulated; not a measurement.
{"formula": "CrCoAs2", "space_group": "Pmn2_1", "property": "plasma frequency and Fermi velocity", "method": {"name": "r²SCAN", "program": "The DFT code and BoltzTraP2 26.3.1", "known_error": "In our tests on 28 metals, its plasma frequencies missed the measured ones by 13% in the median and were mostly too high, most of all in the magnets Fe and FeSn, at 1.7 and 2.6 times the measured."}, "notes": ["BoltzTraP2 interpolated the bands from 714 irreducible k-points. The sums over the Fermi surface are at 300 K, without spin–orbit coupling. The plasma frequency is Drude's, unscreened. All electrons are taken to have one mean free path λ, which isn't calculated. Correlations that make electrons heavier are left out.", "These are the figures of the magnetic order that is given, and can change much with that order.", "The remaining notes are on the crystal's structure and ground state.", "r²SCAN puts the magnetic metals Cr, Fe and Co too low in energy beside many of their compounds, so one that has been made can seem unstable, most of all where that element is among its competing phases.", "r²SCAN can give a metal moments that are too large, or that the real one lacks, and can choose the wrong order."], "structure": {"cell": {"a": 3.671, "b": 5.265, "c": 6.255}, "sites": [["Cr", "2a", 0, 0.2457, 0], ["Co", "2a", 0, 0.7474, 0.0396], ["As", "2a", 0, 0.0372, 0.3587], ["As", "2a", 0, 0.5092, 0.6788]], "relaxed_in": "r²SCAN", "starting_structure": "a calculated one from the Open Quantum Materials Database"}, "values": {"plasma_frequency_eV": 3.5, "rms_fermi_velocity_1e5_m_per_s": 4.3, "resistivity_times_mean_free_path_1e-16_ohm_m2": 18.3, "lowest_plasma_frequency_eV": 3.02, "highest_plasma_frequency_eV": 4.28, "resistivity_times_mean_free_path_along_best_axis_1e-16_ohm_m2": 11.9, "resistivity_times_mean_free_path_along_worst_axis_1e-16_ohm_m2": 25.8, "spin_polarisation_of_current_percent": 43}, "ground_state": {"method": "r²SCAN", "program": "dft", "energy_above_hull_meV_per_atom": 48, "magnetic_order": "ferromagnetic"}, "notes_on_the_results": {"notes": ["The plasma frequency is 4.28 eV along a, 3.04 along b and 3.02 along c, with a root mean square of 3.50.", "The resistivity times λ is 11.9 × 10⁻¹⁶ Ω m² along a, 24.2 along c and 25.8 along b, with a harmonic mean of 18.3.", "The mean plasma frequency is 2.96 eV for the majority spin and 1.86 eV for the minority spin, which add in squares. In these sums the two spins have 0.27 and 0.11 states per eV and atom, with root-mean-square velocities of 4.34 and 4.22 × 10⁵ m/s. With one relaxation time, the current's spin polarisation is 43%, in favour of the majority spin."]}, "run_times": {"this_property": ["r²SCAN single point with band energies, 5 runs (8 atoms, 700 k-points, spin-polarised): from 21 s (bands at 117 k-points) to 48 s (bands at 714 k-points) on 16 vCPUs (AMD EPYC), summing to 3.2 min.", "BoltzTraP2, band interpolation and Boltzmann transport, 3 runs (8 atoms): from 8 s (8 bands, 117 irreducible k-points) to 14 s (11 bands, 714 irreducible k-points) on 4 vCPUs (Intel Xeon), summing to 30 s.", "Together these used 53 vCPU-minutes."]}}